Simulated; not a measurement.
{"formula": "Sr3Pt2Sn4", "space_group": "C2/m", "property": "optical response and colour of a metal", "method": {"name": "r²SCAN", "program": "dft", "known_error": "In our tests on 21 metals, its reflectance near 633 nm missed the measured one by 4 percentage points in the median, but by 19 to 28 in copper, TiN and AuAl₂, and in an earlier test by 38 in VN."}, "notes": ["The spectrum is that of independent particles, without local fields or spin–orbit coupling. The free electrons' damping isn't calculated, but taken as 0.1 eV. The transitions between bands are smeared by 0.1 eV, and their lifetimes, which would smooth peaks and dips, are left out.", "A reflectance is a flat surface's at normal incidence, and the colour is that of its mirror reflection in daylight. They and ε are means over polarisations. The film is free-standing and has that mean ε, and the sunlight is AM1.5G. The sphere is far smaller than the wavelength, and a value for a range is a mean over photon energy. The dip is the lowest clear local minimum from 390 to 750 nm, and its place is only rough.", "The lowest plasmon is taken as the first energy at which ε₁ rises through zero with an ε₂ under 2, or under 5 if that zero is sharp. The strongest peak of energy loss can lie far higher. Over 8 eV ε₁ often grazes zero, so the plasmon can be many eV wide, and another zero could have counted. Its energy hasn't been tested against measurement."], "values": {"unscreened_plasma_energy_of_free_electrons_eV": 2.77, "least_unscreened_plasma_energy_over_polarisations_eV": 2.28, "polarisation_of_plasmon_and_onset": "in the direction in which the crystal conducts best", "lowest_plasmon_eV": 11.51, "interband_onset_eV": null, "reflectance_percent": {"450 nm": 50, "550 nm": 45, "633 nm": 46, "650 nm": 48}, "permittivity_at_633_nm": {"ε1": 0.89, "ε2": 13}, "dip_in_reflectance": {"wavelength_nm": 580, "reflectance_percent": 43}, "interband_ε2": {"0.5 eV": 34, "0.75 eV": 29, "1 eV": 30, "1.25 eV": 26, "1.5 eV": 20, "2 eV": 12, "3 eV": 13, "5 eV": 5.8}, "colour_CIELAB": {"L*": 73, "a*": 2, "b*": -5, "C*": 5}, "sunlight_absorbed_by_an_opaque_piece_percent": 49, "daylight_through_a_10_nm_film_percent": 32, "width_of_hyperbolic_range_eV": 0.0, "absorption_of_a_small_sphere_in_water_um2_per_um3": {"400 to 700 nm": 17, "700 to 1350 nm": 5.7}, "mean_interband_ε2_from_800_to_2500_nm": 28}, "structure": {"cell": {"a": 11.601, "b": 4.797, "c": 9.38, "beta": 106.52}, "sites": [["Sr", "2a", 0, 0, 0], ["Sr", "4i", 0.3839, 0, 0.3109], ["Pt", "4i", 0.3299, 0, 0.668], ["Sn", "4i", 0.1233, 0, 0.4245], ["Sn", "4i", 0.2831, 0, 0.9257]], "relaxed_in": "r²SCAN", "starting_structure": "a calculated one from the Alexandria database"}, "ground_state": {"method": "r²SCAN", "program": "dft", "energy_above_hull_meV_per_atom": 25, "magnetic_order": "none"}, "notes_on_the_results": {"notes": ["The free electrons' plasma energy is 2.77 eV (3.2 along b, 2.8 at 13° from c and 2.3 at 29° from a). The plasmon is given for light polarised in the direction in which the crystal conducts best. That polarisation's ε₁ first rises through zero at 0.54 eV, but with an ε₂ of 44 that is too damped to count as a plasmon. The lowest zero that is sharp, or has little loss, is the plasmon at 11.51 eV.", "For light polarised in the direction in which the crystal conducts best, the ε₂ of the transitions between bands is already over 1 at 0.3 eV, the lowest energy that is looked at, so no onset is given. A clear window, in which it stays under 1 just above the plasmon, is looked for only where the plasmon lies under 5 eV.", "At 633 nm, by axis, ε is −2.1 + 13i at 28° from c, −1.5 + 13i along b and 6.3 + 12i at 45° from a. Depending on the polarisation, the reflectance runs from 39 to 50%, a contrast of 12 points by the unrounded values.", "The absorption of a small sphere of it in water has no strong, clear peak between 0.5 and 5 eV, but rises to 78 μm² per μm³ by 5 eV. The sphere's plasmon needs ε₁ near −3.5 and a small ε₂.", "From 3.22 eV to 5.75 eV, ε₁ is negative for one polarisation and positive for another, and that is the widest of several such stretches. But to count as hyperbolic it has to be larger in size than ε₂ in both, and no such range is 0.05 eV wide. Within that stretch it comes nearest at 4.64 eV, where ε is −2.7 + 5.9i at 15° from c and 2.0 + 6.1i at 32° from a."]}, "run_times": {"this_property": ["r²SCAN single point with independent-particle optics (9 atoms, 240 k-points, 156 bands, k·p interpolation between the k-points): 2.5 min on 4 vCPUs (AMD EPYC)."]}}